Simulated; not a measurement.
{"formula": "Na2Al2Te3S", "space_group": "C2", "property": "relaxed structure and formation energy", "method": {"name": "r²SCAN+rVV10", "program": "dft"}, "notes": ["A learned potential took the relaxation's first steps, and DFT finished it. No distortion of lower symmetry was looked for, except any that an order of spins or orbitals brings, so the crystal may be unstable against one.", "The values with spin–orbit coupling rest on a further run, with no atom moved. All the others leave it out.", "The hull is built from a list of measured and predicted phases of these elements, in the same method. Most of those were relaxed by a learned potential and then loosely by DFT, which in a few left the potential's cell as it was.", "A label such as Te1 counts that element's sites, in the structure's order.", "The formation energy is relative to bcc Na, fcc Al, trigonal Te and orthorhombic S₈.", "Our list of phases has no other structure of this formula, so none was compared.", "The gap in r²SCAN+rVV10 is typically 20 to 30% too narrow, by our tests."], "values": {"formation_energy_eV_per_atom": -0.947, "energy_above_hull_meV_per_atom": 17, "cohesive_energy_eV_per_atom": 3.49, "band_gap_eV": 2.88, "gap_is_direct": false, "least_direct_gap_eV": 2.99, "density_g_per_cm3": 3.59, "volume_Å3_per_atom": 29.76, "magnetic_order": "none", "formation_energy_with_spin_orbit_eV_per_atom": -0.94, "band_gap_with_spin_orbit_eV": 2.85, "least_direct_gap_with_spin_orbit_eV": 2.87, "dimensions_of_bonding": 3, "is_polar": true, "nearest_neighbours_Å": {"Al–S": 2.26, "Al–Te": 2.61, "Na–S": 2.79}, "neighbours": {"Na": "1 S at 2.79 Å, 4 Te (3 at 3.10 to 3.14 and 1 at 3.93 Å), 1 Na at 3.79 Å and 1 Al at 3.84 Å [1 more Te at 4.22 Å]", "Al": "1 S at 2.26 Å and 3 Te (2 at 2.61 and 1 at 2.62 Å) [AlSTe₃ tetrahedron, angles 100 to 123°]", "Te1": "2 Al at 2.62 Å (116° apart) and 2 Na at 3.14 Å", "Te2": "2 Al at 2.61 Å (115° apart) and 3 Na (1 at 3.10, 1 at 3.13 and 1 at 3.93 Å)", "S": "2 Al at 2.26 Å (116° apart) and 2 Na at 2.79 Å"}, "shortest_distances_of_other_pairs_Å": {"Al–Al": 3.84}, "lowest_mixture_of_other_formulas": [{"formula": "NaAlTe2", "space_group": "I4/mcm", "share_of_atoms": 0.75, "formation_energy_eV_per_atom": -0.811, "structure_is_from": "the Materials Project"}, {"formula": "NaAlS2", "space_group": "C2/c", "share_of_atoms": 0.25, "formation_energy_eV_per_atom": -1.419, "structure_is_from": "our own calculations"}], "energy_above_that_mixture_meV_per_atom": 17}, "structure": {"cell": {"a": 11.656, "b": 7.054, "c": 6.856, "beta": 122.37}, "sites": [["Na", "4c", 0.0936, 0, 0.8271], ["Al", "4c", 0.1172, 0.5416, 0.3831], ["Te", "2a", 0, 0.3438, 0], ["Te", "4c", 0.2497, 0.288, 0.7051], ["S", "2b", 0, 0.7107, 0.5]], "relaxed_in": "r²SCAN+rVV10", "before_relaxation": {"source": "a calculated one from the Open Quantum Materials Database", "space_group": "C2", "cell": {"a": 12.197, "b": 6.987, "c": 6.816, "beta": 120.23}, "sites": [["Na", "4c", 0.1074, 0, 0.837], ["Al", "4c", 0.1163, 0.5463, 0.3816], ["Te", "2a", 0, 0.3461, 0], ["Te", "4c", 0.2484, 0.2924, 0.7007], ["S", "2b", 0, 0.715, 0.5]]}}, "notes_on_the_results": {"notes": ["Through its 4 Te and 1 S, Na shares a face with 1 Na, an edge with 1 Al, and corners with 5 Na (Na–S/Te–Na 86 to 150°) and 8 Al. Through its 3 Te and 1 S, Al shares an edge with 1 Na, and corners with 8 Na and 4 Al (Al–S/Te–Al 115 to 116°).", "No moments survive from a start with parallel spins.", "The band gap is indirect, from the zone-boundary point k = (1, 0, −0.5) to Γ. The least direct gap lies at Γ. Here k is in the reciprocal axes of the conventional cell."], "on_the_method": {"known_error": "On compounds with a large volume per atom in our tests, it missed measured formation enthalpies by 0.06 eV per atom and volumes by 1.7% on average. Its competing phases and elements may have used any of our builds. Put on one zero, their energies agreed within 0.13 meV per atom in nine of ten, but about one magnetic run in fifty ended in another state."}}, "run_times": {"relaxation_and_ground_state": ["The learned potential PET-MAD, first guess at the structure, which DFT may not use (8 atoms): 13 s on 4 vCPUs (AMD EPYC).", "r²SCAN+rVV10 single point, 3 runs (8 atoms): from 15 s (3×3×3 k-mesh) to 28 s (180 k-points) on 4 vCPUs (Intel Xeon), summing to 71 s.", "r²SCAN+rVV10 relaxation (8 atoms, 48 k-points, 6 steps): 8 s on 16 vCPUs (Intel Xeon).", "r²SCAN+rVV10 single point with band energies (8 atoms, 48 k-points, bands at 69 k-points): 28 s on 16 vCPUs (Intel Xeon).", "r²SCAN+rVV10 single point with band energies (8 atoms, 48 k-points, bands at 10 k-points): 11 s on 4 vCPUs (Intel Xeon).", "r²SCAN+rVV10+SOC single point with band energies (8 atoms, 3×3×3 k-mesh, bands at 10 k-points): 13 s on 16 vCPUs (Intel Xeon).", "Together these used 19 vCPU-minutes."]}}